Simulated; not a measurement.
{"formula": "Al4(P2S6)3", "space_group": "C2", "property": "point defect", "of": {"defect": "Cl on S's site", "site": ["S", "4c", 0.0773, 0.0158, 0.7556]}, "method": {"name": "r²SCAN+rVV10 supercell at one k-point, searched from several starting structures in PBEsol, corrected for its size, and set against HSE06's band edges", "program": "VASP 6.6.1, with our DFT code for the band edges and the permittivity, and pydefect 0.10.1 for the correction", "known_error": "Twenty donors' levels were 0.15 eV from measured ones on average, but the seven deeper than 0.1 eV were 0.4 off and the worst 1.4; formation energies were 0.5 eV off for Schottky and Frenkel pairs, nearly all in halides, and a like calculation of neutral oxygen vacancies was 0.8 eV off."}, "notes": ["The remaining notes are on the crystal's structure and ground state.", "The gap in r²SCAN+rVV10 is typically 20 to 30% too narrow, by our tests."], "caution": "Some of these results are doubtful; see the notes after them.", "values": {"host_band_gap_eV": 3.21, "stable_charges": [1, -1], "further_charges_may_be_stable": true, "transition_levels": [{"charges": "+1/-1", "above_valence_band_eV": 1.8, "below_conduction_band_eV": 1.4}], "formation_energy_with_fermi_level_at_valence_band_top_eV": {"+1": -0.33, "0": 1.48, "-1": 3.28}, "formation_energy_with_fermi_level_in_mid_gap_eV": 1.27, "growth_for_these_energies": {"favours_the_defect": "most", "chemical_potentials_from_elements_at_0_K_eV": {"Cl": -1.51, "S": -0.33}, "in_equilibrium_with": ["solid PS (structure by analogy)", "solid AlCl₃ from the Materials Project"]}, "capture_of_a_carrier": {"charge_before": -1, "captures": "hole", "zero_phonon_line_eV": 1.8, "relaxation_energy_eV": 0.57, "mean_phonon_energy_meV": 31, "huang_rhys_factor": 18.2, "classical_barrier_to_nonradiative_capture_eV": 0.66, "emission_peak_if_radiative_eV": 1.23, "emission_width_at_300_K_eV": 0.43}}, "structure": {"cell": {"a": 17.579, "b": 10.152, "c": 6.72, "beta": 106.93}, "sites": [["Al", "2a", 0, 0, 0], ["Al", "2a", 0, 0.3489, 0], ["Al", "4c", 0.1741, 0.5222, 0.0011], ["P", "4c", 0.015, 0.6827, 0.1686], ["P", "4c", 0.1462, 0.1757, 0.8327], ["P", "4c", 0.1881, 0.1874, 0.1693], ["S", "4c", 0.08, 0.8466, 0.2535], ["S", "4c", 0.0773, 0.0158, 0.7556], ["S", "4c", 0.0784, 0.1773, 0.2327], ["S", "4c", 0.0853, 0.5127, 0.2326], ["S", "4c", 0.087, 0.6712, 0.7557], ["S", "4c", 0.0859, 0.3555, 0.7675], ["S", "4c", 0.246, 0.3584, 0.2469], ["S", "4c", 0.2467, 0.1782, 0.7478], ["S", "4c", 0.2485, 0.5214, 0.7483]], "relaxed_in": "r²SCAN+rVV10", "starting_structure": "a calculated one from the Materials Project"}, "ground_state": {"method": "r²SCAN+rVV10", "program": "our DFT code", "energy_above_hull_meV_per_atom": 0, "magnetic_order": "none"}, "notes_on_the_results": {"notes": ["Charges from +1 to −1 were calculated, in a supercell of 56 atoms whose images lie 10.2 Å apart. There, at one mean-value k-point, away from Γ, VASP relaxed 13 defect structures with PBEsol, and then, with r²SCAN+rVV10, the best at each charge that the defect held. A relaxation stops, often at its first step in the second functional, once it is predicted to gain under 4 meV more in the first or 8 meV in the second, and that gain is counted. One that runs out of steps may have up to 50 meV left. The size correction (after Kumagai and Oba) uses a static permittivity of 4.6 to 11.2 by axis. Of three sites it is on the one that is lowest at a charge of +1, by 0.13 and 0.43 eV in PBEsol. Its other charges were started only there, and on another site its levels may differ. Of the nine sites that S has, only three were calculated.", "Aligned by the mean electrostatic potential, HSE06's valence-band top lies 0.43 eV below r²SCAN+rVV10's, and its conduction-band bottom 0.21 eV above r²SCAN+rVV10's, whose gap is 2.57 eV with the supercell's settings. Unless it is said below, a deep level stays put while those edges move, so its depth changes by that edge's shift.", "The level (+1/−1) takes more than one electron at once, but there the charge 0 lies 0.01 eV higher, so near that a negative U isn't shown.", "At a charge of +1, it has 1 P at 2.04 Å, where S had 1 P at 2.00 Å and 1 Al at 2.42 Å (of which 1 Al is now 2.97 Å away). At a charge of −1, it has 1 Al at 2.16 Å, where S had 1 P at 2.00 Å and 1 Al at 2.42 Å (of which 1 P is now 2.72 Å away), and lies 0.7 Å off the site.", "At a charge of −1 the defect can capture a hole from the valence-band top, which frees 1.80 eV. The atoms then move, by 3.1 amu^½ Å in mass-weighted distance, and give 0.57 eV to phonons, so the emission peaks at 1.23 eV. Of that relaxation, 0.10 eV is the correction for the cell's size, mostly for the ions' polarisation beyond it. The motion and its forces are only those within the cell. By the forces that set off that motion, the phonons' mean energy is 31 meV, and so the Huang–Rhys factor is 18. That makes the band 0.31 eV wide at half its height in the cold, and 0.43 eV at 300 K. The two states' parabolas cross 0.66 eV up, which is the classical barrier to capture without light. Any error in HSE06's gap passes into these energies. This capture is at the level (0/−1), 1.80 eV above the valence-band top and 1.41 eV below the conduction-band bottom. That isn't among the levels above, since the state at a charge of 0 misses being stable by 0.01 eV where it comes nearest. In that state, with one unpaired electron and 77% of the atoms' spin on one P, one Cl and one S, it has 1 Al at 2.26 Å and 1 P at 2.54 Å, where S had 1 P at 2.00 Å and 1 Al at 2.42 Å, and lies 0.4 Å off the site. Stiff modes rule the phonons' mean energy, so the Huang–Rhys factor is a lower bound. In our tests in GaN, this method's emission peaks were 0.15 to 0.9 eV too low.", "Cl₂ is taken as no richer than at 1000 K and 1 bar, and all else is at 0 K. With the Fermi level less than 0.33 eV above the valence-band top its energy is below zero, so it would form until it had pushed the Fermi level back.", "Only the nearest neighbours are listed, so longer bonds may be left out. HSE06 often makes so wide a gap too narrow, by a few tenths of an eV or, in the widest, by over 2 eV, so levels may lie further from one edge or both than is given, and one just inside the true gap may be missed. The edges' error also passes into the formation energies of charged states, and of those with a shallow or localised carrier."]}, "run_times": {"this_property": ["Our DFT code, r²SCAN single point (28 atoms, 24 k-points): 21 s on 4 vCPUs (AMD EPYC).", "Our DFT code, r²SCAN single point (28 atoms, 60 k-points): 12 s on 16 vCPUs (AMD EPYC).", "Our DFT code, r²SCAN single point with band energies, 3 runs (28 atoms): from 12 s (24 k-points, bands at 17 k-points) to 31 s (24 k-points, bands at 67 k-points) on 16 vCPUs (AMD EPYC), summing to 55 s.", "Our DFT code, HSE06 single point with band energies (28 atoms, 30 k-points, bands at 3 k-points): 3.5 min on 32 vCPUs (AMD EPYC).", "Our DFT code, r²SCAN DFPT Γ-point phonons, permittivity and Born charges with their ground state (28 atoms, 32 k-points, further k-points of its own for the field's response): 3.2 min on 16 vCPUs (AMD EPYC).", "pydefect, finite-size charge corrections, 13 runs: 2 s each on 4 vCPUs, summing to 26 s.", "Its runs, timed or not, include those on the perfect crystal, and any on an element, but not those behind its hull of competing phases."]}}